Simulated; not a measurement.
{"defect": "Zn in place of Al", "place": "5.2 Å into the amorphous Al₂O₃ from interface 1, amorphous InGa₃Zn₂O₈ under amorphous Al₂O₃", "stack": "amorphous Al₂O₃ on amorphous InGa₃Zn₂O₈", "series": ["Zn on the Al site of amorphous Al₂O₃ in a stack of amorphous Al₂O₃ on amorphous InGa₃Zn₂O₈, by its depth at interface 1, amorphous InGa₃Zn₂O₈ under amorphous Al₂O₃"], "model": "The clean cell has 270 atoms and is 11.0 × 11.0 Å in the plane. It repeats 14 Å of amorphous InGa₃Zn₂O₈ and 11 Å of amorphous Al₂O₃, with no vacuum. The periodic stack has 14 Å of amorphous InGa₃Zn₂O₈ and 11 Å of amorphous Al₂O₃, with two abrupt interfaces and no hydrogen. Both glasses were melted and quenched together, with walls to keep their cations from mixing, on the learned potential NEP89, and then annealed on the learned potential PET-MAD, while a restraint kept the layers from polarising along the normal. This one was chosen from 8 that r²SCAN relaxed, by their energies, gaps, built-in fields and odd coordinations. It was quenched as InGaZnO₄, and Ga then replaced half of the In, evenly in depth and on the sites with fewer neighbours. r²SCAN aged it by keeping whichever of 1022 local disturbances lowered it, and relaxed its atoms and its period at a fixed area. The glass rearranged on that replacement, with atoms moving by up to 2.2 Å, so a site may have other neighbours than in the InGaZnO₄ stack. It is one model of many possible local structures.", "method": "Plane-wave PAW DFT in our DFT code, with waves that fade out about a cutoff of 510 eV and end at 561, the one k-point (¼, ¼, ¼) and 0.01 eV of Gaussian smearing. The meta-GGA r²SCAN and the screened hybrid HSE06 each relaxed all the atoms, at a fixed lattice. The learned potential PET-MAD, which knows no charge, relaxed 44 starts near this site and proposed 11 forms. Rough neutral single points, and then the relaxed states' orbitals, suggested which charges could be stable with the Fermi level between about 0.1 and 4.5 eV on HSE06's scale below. No charge past ±4 was tried, nor past ±2 in a cell that differs from the clean one only by an O atom or an added H. r²SCAN relaxed the likeliest forms, and some that were built by rule, with the charge +1, 0 or −1. In each charge that it held, it also relaxed any new form among the lowest two that another learned potential found from those forms and 32 or more distortions. That search had two rounds, whose starts and forms are counted together, repeats included. The second had more and other distortions, and handed up to twice as many forms to r²SCAN. HSE06 relaxed the lowest of them and further starts, with the charge +1, 0 or −1. Each charge's lowest state was then solved again, in every functional, with a free spin and a search for lower electronic states. A charge counts only if it stays at the defect. Its periodic images are removed by this study's own solution of Komsa and Pasquarello's model, with a Gaussian charge and a fitted dipole between layers of calculated permittivity, lined up at the far atoms. As a check, HSE06 relaxed each state again in a cell of twice the area, without that search. A layer's band edges are calculated apart, in the same functional on a k-mesh, and lined up by the potential at its inner atoms. They are the bulk material's, and lack a thin layer's confinement, though a monolayer's are those of the lone sheet. A crystal's have r²SCAN's shift from spin–orbit coupling, which nothing else has, and a glass's lie in the tails of its bands. No energy has vibrations or temperature.", "known_errors": "Against 10 measured levels of dangling bonds at Si and SiC under SiO₂, HSE06 was 0.58 eV off on average (28% of the gap). That failed our check, as it did no better between like cases than predicting no change. On Si its +1/0 levels were on average 0.31 eV too low (28%), and its 0/−1 levels 0.13 eV too high (12%). On SiC those of a C adatom over a second-layer C, which may not be the measured centre, were 2.01 eV too high (62%). Against 46 measured levels of main-group defects in bulk crystals, placed in the middle of such stacks' channels, HSE06 gave a value for 43, and was 0.13 eV off on average (7% of the gap). That missed our marks, but beat predicting no change between like cases. Against 24 measured levels of transition metals placed likewise, HSE06 was 0.18 eV off on average (13% of the gap). That passed our check. Against 9 measured levels in insulators, which are less surely assigned, HSE06 gave a value for 7, and was 0.54 eV off on average (8% of the insulator's calculated gap), mostly too low. That missed our marks, but beat predicting no change between like cases. Against 36 measured valence offsets at insulators, HSE06 was 0.73 eV off on average (36% of their size), mostly too low. That missed our marks, but beat predicting no change between like cases. HSE06's isotropic hyperfine couplings were a median of 22% from 9 measured ones. That missed our marks, but beat predicting no change between like cases. A 4×4 k-mesh moved r²SCAN's formation energies of seven defects by up to 0.03 eV (about 1%) in a stack on Si that is 12 Å wide, and a Si vacancy's by 0.18 eV (about 5%) in one of 11 Å. The search for forms had one round unless the method says two, and it can miss a lower one, above all in a glass. After one round, a harder search put some charge over 0.1 eV lower in r²SCAN in 18 of 70 random defects, by 0.55 eV on average (19% of those formation energies) and up to 1.3. After two, a third round did so in 8 of 50 others, by 0.47 eV on average (23% of those formation energies) and up to 1.0. A state with fewer than two unpaired electrons had our DFT code's light search for lower electronic states, and its standard one lowered none of 180 such states. In 139 defects, VASP's r²SCAN levels on the same structures differed by 0.02 eV on average (0.8% of the first layer's HSE06 gap).", "notes": ["The defect may have further levels in its own layer's wider gap, since a charge whose orbital lies in the bands of amorphous InGa₃Zn₂O₈ can't be kept on it here.", "A level within about 1 eV of an edge of amorphous Al₂O₃ may be that of a carrier which the glass traps by itself, beside the defect.", "In HSE06 the valence band of amorphous Al₂O₃ reaches into the gap of amorphous InGa₃Zn₂O₈, to 0.35 eV, so a level or a Fermi level under that lies in that band."], "conventions": "Edges, levels and orbitals count from each functional's own valence edge of amorphous InGa₃Zn₂O₈, where that layer comes nearest to the defect. A formation energy has the Fermi level there, and exchanges atoms with hcp Zn and fcc Al. A solid element has its r²SCAN structure, a dense k-mesh, and no spin unless it's Cr, Mn, Fe, Co or Ni. A hybrid's energy for a metal is a doubtful zero, as the program often warned there of an unstable state, and its search lowered Co and Ni by 0.1 to 0.3 eV an atom. Atoms keep their numbers in the clean stack. The near atoms' places count from the defect's centre, with z across the layers. Each is at its periodic image nearest that, so a bond may cross the cell's edge. An IAO charge is an atom's charge in our DFT code's intrinsic atomic orbitals. A distortion includes any shift of whole layers against each other, which so small a cell can exaggerate.", "the_site_in_the_clean_stack_in_HSE06": {"atoms": [{"atom": "Al156", "bonds_angstrom": ["O 1.789", "O 1.822", "O 1.868", "O 1.959", "O 1.982", "O 2.079"], "iao_charge": 1.29}]}, "band_edges_eV": {"HSE06": {"amorphous InGa₃Zn₂O₈": {"valence": 0.0, "conduction": 2.86}, "amorphous Al₂O₃": {"valence": 0.35, "conduction": 5.79}}, "HISS": {"amorphous InGa₃Zn₂O₈": {"valence": 0.0, "conduction": 3.81}, "amorphous Al₂O₃": {"valence": 0.29, "conduction": 6.8}}, "TASK": {"amorphous InGa₃Zn₂O₈": {"valence": 0.0, "conduction": 2.71}, "amorphous Al₂O₃": {"valence": 0.24, "conduction": 6.36}}, "r²SCAN": {"amorphous InGa₃Zn₂O₈": {"valence": 0.0, "conduction": 1.71}, "amorphous Al₂O₃": {"valence": 0.3, "conduction": 4.67}}}, "lowest held charges as the Fermi level rises through the gap of amorphous InGa₃Zn₂O₈": {"HSE06": ["0", "−1"], "HISS": ["0", "−1"], "TASK": ["0", "−1"], "r²SCAN": ["0", "−1"]}, "charge_transition_levels": [{"charges": "0/−1", "eV": {"HSE06": 1.38, "HISS": 1.9, "TASK": 0.57, "r²SCAN": 0.79}, "against amorphous InGa₃Zn₂O₈": {"in the gap": ["HSE06", "HISS", "TASK", "r²SCAN"]}, "in_HSE06": {"both_charges_can_be_the_lowest": true, "mass_weighted_distortion_angstrom_root_u": 7.7, "note": "The two charges differ in their bonds, so the distortion and any relaxation energy include that rebonding, which may have a barrier.", "from the edges of amorphous InGa₃Zn₂O₈, eV": {"over_valence": 1.38, "under_conduction": 1.48}, "from the edges of amorphous Al₂O₃, eV": {"over_valence": 1.03, "under_conduction": 4.41}, "at the fixed atoms of charge 0": {"vertical_level_eV": 3.09, "relaxation_energy_eV": 1.7}, "eV in a cell of twice the area": 1.43}}], "charge_states": [{"charge": "0", "formation_energy_eV": {"HSE06": 6.38, "HISS": 6.59, "r²SCAN": 6.14}, "in_HSE06": {"net_spin_moment_mu_B": 1, "atoms": [{"atom": "Zn271", "bonds_angstrom": {"O212": 1.899, "O196": 1.992, "O228": 2.001, "O79": 2.049, "O239": 2.196}, "iao_charge": 1.59}, {"atom": "O239", "bonds_angstrom": {"Al189": 1.829, "Al176": 1.861, "Zn271": 2.196}, "bond_angles_degrees": [90.7, 96.9, 158.7], "iao_charge": -0.59, "iao_charge_in_the_clean_stack": -0.93}, {"atom": "O82", "bonds_angstrom": {"Al172": 1.876, "Al153": 1.894, "Al176": 2.125, "Al171": 2.133}, "bond_angles_degrees": [87.7, 91.0, 92.5, 96.0, 97.4, 171.5], "iao_charge": -0.87, "iao_charge_in_the_clean_stack": -0.87}, {"atom": "Al149", "bonds_angstrom": {"O105": 1.738, "O134": 1.757, "O204": 1.76, "O130": 1.784}, "bond_angles_degrees": [92.4, 94.5, 115.0, 115.0, 116.4, 118.6], "iao_charge": 1.3, "iao_charge_in_the_clean_stack": 1.29}, {"atom": "Al146", "bonds_angstrom": {"O225": 1.793, "O133": 1.828, "O115": 1.83, "O113": 1.831}, "bond_angles_degrees": [81.1, 92.5, 101.6, 104.9, 109.8, 160.5], "iao_charge": 1.38, "iao_charge_in_the_clean_stack": 1.35}, {"atom": "O213", "bonds_angstrom": {"Al167": 1.786, "Al189": 1.863, "Al186": 1.936}, "bond_angles_degrees": [95.3, 113.0, 115.5], "iao_charge": -0.88, "iao_charge_in_the_clean_stack": -0.85}, {"atom": "Al165", "bonds_angstrom": {"O212": 1.746, "O244": 1.789, "O97": 1.819, "O251": 1.827}, "bond_angles_degrees": [94.5, 101.8, 108.5, 110.1, 119.3, 120.6], "iao_charge": 1.35, "iao_charge_in_the_clean_stack": 1.35}, {"atom": "O222", "bonds_angstrom": {"Al177": 1.719, "Al162": 1.757, "Al170": 2.164}, "bond_angles_degrees": [90.4, 130.3, 137.6], "iao_charge": -0.92, "iao_charge_in_the_clean_stack": -0.91}], "new_bonds_angstrom": {"O79–Zn271": 2.05, "O82–Al176": 2.12, "Al170–O222": 2.16, "O196–Zn271": 1.99, "O212–Zn271": 1.9, "O228–Zn271": 2.0, "O239–Zn271": 2.2}, "broken_bonds_angstrom": {"O82–Al149": 2.61, "Al146–O213": 2.56, "Al165–O222": 2.74}, "largest_move_of_a_host_atom_angstrom": {"within 5 Å": 0.54, "beyond": 0.3}, "hirshfeld_spins": {"O239": 0.66}, "hyperfine_couplings_MHz": [{"atom": "O239", "isotope": "O-17", "isotropic": -42.7, "principal_values": [-273.0, 71.9, 73.0]}, {"atom": "O66", "isotope": "O-17", "isotropic": -28.3, "principal_values": [-58.7, -13.2, -13.0]}, {"atom": "Zn271", "isotope": "Zn-67", "isotropic": -46.9, "principal_values": [-57.8, -45.9, -37.1]}, {"atom": "O196", "isotope": "O-17", "isotropic": -14.1, "principal_values": [-46.1, 1.8, 2.1]}], "localised_orbitals": [{"eV": 2.32, "spin": "down", "filling": 0.0, "share_on_the_near_atoms": 0.85, "largest_shares": {"O239": 0.62}}], "included_correction_for_periodic_images_eV": -0.01, "near_atoms_angstrom": {"Zn271": [0.0, 0.0, 0.0], "O212": [0.45, -0.24, 1.83], "O196": [-0.39, 1.95, -0.01], "O228": [1.06, -1.41, -0.94], "O79": [-2.04, -0.14, -0.09], "O239": [1.83, 0.95, -0.77], "O210": [-0.43, 0.26, -2.33], "Al154": [-2.04, -0.5, -1.81], "Al174": [-2.14, 1.87, -0.22], "Al189": [1.3, 2.56, -0.1], "Al176": [2.83, -0.61, -0.95], "Al171": [0.45, -1.31, -2.77], "Al165": [-0.65, -0.94, 2.99], "O205": [-1.24, -2.05, -2.15], "Al162": [1.78, 0.87, 2.54], "O207": [1.83, 2.5, 1.59], "Al188": [1.61, -3.1, -0.58], "O244": [-2.22, -0.1, 2.87], "O82": [2.46, -0.65, -3.04], "O251": [-1.15, -2.69, 2.82], "O222": [0.81, 1.16, 3.98], "O213": [0.86, 4.21, -0.85], "O113": [0.87, 2.37, -3.93], "O115": [-1.14, 3.32, -3.07], "O134": [0.11, -0.91, -4.59], "O97": [-0.17, -1.1, 4.74], "Al172": [3.04, -2.41, -3.31], "Al177": [-0.04, 2.57, 4.48], "Al170": [1.58, -0.64, 4.89], "Al153": [4.13, 0.2, -3.27], "Al146": [0.5, 4.08, -3.38], "Al167": [0.11, 5.39, 0.27], "Al186": [2.68, 4.68, -1.32], "Al149": [1.62, -0.88, -5.5], "O133": [2.18, 4.73, -3.07], "O204": [2.86, -2.06, -5.09], "O105": [2.2, 0.71, -5.9], "O225": [0.26, 5.14, -4.81], "O130": [1.52, -1.36, -7.21]}}, "change of HSE06's formation energy in a cell of twice the area, eV": -0.01}, {"charge": "−1", "formation_energy_eV": {"HSE06": 7.76, "HISS": 8.49, "r²SCAN": 6.93}, "in_HSE06": {"net_spin_moment_mu_B": 0, "atoms": [{"atom": "Zn271", "bonds_angstrom": {"O212": 1.899, "O228": 2.015, "O196": 2.049, "O79": 2.093, "O239": 2.121}, "iao_charge": 1.58}, {"atom": "Ga32", "bonds_angstrom": {"O257": 1.863, "O256": 1.869, "O209": 1.876, "O80": 1.903}, "bond_angles_degrees": [79.8, 98.2, 100.6, 116.9, 117.4, 138.9], "iao_charge": 1.14, "iao_charge_in_the_clean_stack": 1.13}, {"atom": "O135", "bonds_angstrom": {"Al181": 1.752, "Ga5": 1.944, "Ga34": 2.292}, "bond_angles_degrees": [89.9, 132.0, 132.9], "iao_charge": -0.86, "iao_charge_in_the_clean_stack": -0.84}, {"atom": "Al165", "bonds_angstrom": {"O212": 1.702, "O244": 1.781, "O97": 1.805, "O251": 1.81}, "bond_angles_degrees": [99.1, 103.6, 105.0, 110.3, 118.5, 119.4], "iao_charge": 1.35, "iao_charge_in_the_clean_stack": 1.35}, {"atom": "O222", "bonds_angstrom": {"Al177": 1.728, "Al162": 1.829, "Al170": 2.0}, "bond_angles_degrees": [95.6, 128.5, 135.8], "iao_charge": -0.91, "iao_charge_in_the_clean_stack": -0.91}], "new_bonds_angstrom": {"Ga34–O135": 2.29, "O79–Zn271": 2.09, "Al162–O239": 2.1, "Al170–O222": 2.0, "O196–Zn271": 2.05, "O212–Zn271": 1.9, "O228–Zn271": 2.02, "O239–Zn271": 2.12}, "broken_bonds_angstrom": {"Ga32–O135": 2.59, "Al165–O222": 2.86}, "largest_move_of_a_host_atom_angstrom": {"within 5 Å": 0.78, "beyond": 0.47}, "included_correction_for_periodic_images_eV": 0.06, "near_atoms_angstrom": {"Zn271": [0.04, -0.03, -0.01], "O212": [0.28, -0.25, 1.86], "O196": [-0.35, 1.98, -0.11], "O228": [1.12, -1.39, -1.03], "O79": [-2.05, -0.13, -0.09], "O239": [2.0, 0.75, 0.18], "O210": [-0.42, 0.28, -2.34], "Al154": [-2.04, -0.47, -1.81], "Al189": [1.37, 2.46, -0.04], "Al174": [-2.1, 1.88, -0.22], "Al162": [1.72, 0.88, 2.26], "Al176": [2.88, -0.63, -0.63], "Al171": [0.44, -1.3, -2.79], "O205": [-1.24, -2.03, -2.14], "Al165": [-0.71, -0.99, 3.03], "Al188": [1.61, -3.1, -0.66], "O207": [1.71, 2.76, 1.66], "O244": [-2.27, -0.13, 2.91], "O251": [-1.17, -2.73, 2.84], "O222": [0.93, 1.19, 3.88], "O97": [-0.15, -1.03, 4.74], "Al170": [1.6, -0.49, 4.74], "Al177": [0.03, 2.56, 4.39], "Al181": [-2.71, 3.21, 5.89], "O209": [4.5, 3.13, 5.51], "Ga5": [-3.9, 0.3, 7.14], "O135": [-3.57, 2.22, 7.06], "O80": [3.03, 2.9, 7.42], "O257": [5.24, 0.57, 7.25], "Ga32": [4.85, 2.39, 7.2], "Ga34": [-3.82, 2.36, 9.33], "O256": [5.48, 2.93, 8.87]}}, "change of HSE06's formation energy in a cell of twice the area, eV": 0.04}], "to_add_to_HSE06's_formation_energies_eV": {"with Al from amorphous Al₂O₃ that is in equilibrium with the element O": -7.49}, "HSE06's levels beyond that range, without the electronic search, eV": {"+1/0": -0.24}, "charges_tried_and_not_held": {"r²SCAN": {"+1": "a hole lay in the stack's own filled states, wholly or in part"}}, "agreement_of_the_functionals": {"formation_energies_of_one_sign": "2 of 2"}, "run_times": ["r²SCAN relaxation in our DFT code, 21 runs (270 atoms): 85 to 2,191 s each on 16 vCPUs (AMD EPYC, Intel Xeon).", "search of the defect's forms with the learned potential PET-MAD, 2 runs (270 atoms): 197 to 242 s each on 16 vCPUs (AMD EPYC).", "r²SCAN single point with a search for lower states in our DFT code, 3 runs (270 atoms): 137 to 409 s each on 16 vCPUs (AMD EPYC, Intel Xeon).", "r²SCAN rough single points on the proposed forms in our DFT code, 4 runs (270 atoms): 33 to 153 s each on 16 vCPUs (AMD EPYC, Intel Xeon).", "relaxations with a learned potential, and not DFT, 4 runs (270 atoms): 9 to 15 s each on one shared H100.", "HSE06 relaxation in our DFT code, 2 runs (270 to 540 atoms): 25 to 29 s each on one H200.", "HSE06 single point with a search for lower states in our DFT code, 3 runs (270 atoms): 588 to 1,060 s each on 32 vCPUs (AMD EPYC).", "HSE06 relaxation in our DFT code (270 atoms): 841 s on 32 vCPUs (AMD EPYC).", "HSE06 relaxation in our DFT code, 2 runs (270 atoms): 450 to 2,442 s each on 16 vCPUs (AMD EPYC).", "HISS single point with a search for lower states in our DFT code, 2 runs (270 atoms): 51 to 79 s each on one H100.", "HISS single point with a search for lower states in our DFT code (270 atoms): 559 s on 32 vCPUs (AMD EPYC).", "TASK single point with a search for lower states in our DFT code, 2 runs (270 atoms): 15 to 17 s each on one H100.", "TASK single point with a search for lower states in our DFT code (270 atoms): 145 s on 16 vCPUs (AMD EPYC).", "HSE06 single point with a search for lower states in our DFT code, 2 runs (270 atoms): 47 to 174 s each on one H100.", "r²SCAN relaxation in our DFT code (270 atoms): 13 s on one H100.", "HSE06 relaxation in our DFT code, 2 runs (540 atoms): 60 to 108 s each on one H100."]}